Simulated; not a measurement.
{"formula": "Li2WO3(TeO3)", "space_group": "P2_1/c", "property": "an insulator's quasiparticle gap, as photoemission measures it", "method": {"name": "G₀W₀, starting from the crystal as relaxed in r²SCAN", "program": "dft", "settings": {"start": "PBE"}, "as_run": ["G₀W₀ from PBE, by the DFT code, on the structure that r²SCAN relaxed in the DFT code, with the screening's full dependence on frequency and without spin–orbit coupling or phonons."], "by_quantity": ["band gap, least direct gap: G₀W₀ from PBE"], "in_general": "One step of many-body perturbation theory corrects a starting functional's band edges for screened exchange and correlation. Excitons, phonons and spin–orbit coupling, which usually lower absorption edges, are left out. Started from r²SCAN it averaged 0.1 eV above 24 simple solids' measured gaps, and started from HSE06 0.3, scattering by 0.2. From r²SCAN, shallow filled d levels left gaps too narrow, by 1.4 eV in CuCl and 0.5 in ZnO, probably partly because our basis is incomplete. The DFT code calculates the quasiparticle levels. Our own scripts extrapolate them in plane waves and k-points, interpolate the corrections onto the crystal's denser bands, and for heavy atoms may estimate spin–orbit coupling from its effect in r²SCAN.", "caveats": ["One step of GW depends on its start. From PBE it usually leaves gaps too narrow, most with shallow filled d levels, or where it more than doubles PBE's gap."]}, "notes": ["G₀W₀ from PBE, by the DFT code, on the structure that r²SCAN relaxed in the DFT code, with the screening's full dependence on frequency and without spin–orbit coupling or phonons."], "values": {"band_gap_by_G₀W₀_from_PBE_in_eV": 5.57, "least_direct_gap_by_G₀W₀_from_PBE_in_eV": 5.57, "excess_of_the_least_direct_gap_over_the_band_gap_by_G₀W₀_from_PBE_in_eV": 0}, "structure": {"cell": {"a": 5.39, "b": 12.977, "c": 8.507, "beta": 124.83}, "sites": [["Li", "4e", 0.0423, 0.0674, 0.2391], ["Li", "4e", 0.262, 0.1449, 0.0192], ["W", "4e", 0.4756, 0.0926, 0.7567], ["Te", "4e", 0.1805, 0.7041, 0.932], ["O", "4e", 0.1582, 0.0564, 0.7629], ["O", "4e", 0.1928, 0.6924, 0.7092], ["O", "4e", 0.2214, 0.2486, 0.6917], ["O", "4e", 0.3058, 0.0211, 0.1622], ["O", "4e", 0.314, 0.0928, 0.5087], ["O", "4e", 0.3299, 0.6569, 0.4678]], "relaxed_in": "r²SCAN", "starting_structure": "a measured one from the Crystallography Open Database"}, "notes_on_the_results": {"notes": ["Band gap by G₀W₀: 5.57 eV, direct, at Γ. Other k-points, in another valley or along a flat band, lie so near an edge in energy that whether the gap is direct is too close to tell. Taken at face value, the conduction band is 0.01 eV higher at the zone-boundary point k = (0, 0.5, 0.5) than at Γ. In r²SCAN the conduction-band bottom is at a point near k = (0.02, 0.06, −0.41), where G₀W₀'s band is too near its own bottom to tell which is lower. Here k is in the reciprocal axes of the conventional cell.", "In PBE, G₀W₀'s two edge states lie 3.68 eV apart. With bare exact exchange in place of PBE's exchange and correlation they would lie 12.7 eV apart, so screening takes back 7.1 eV. The quasiparticles' weights Z are 0.76 at the top and 0.79 at the bottom.", "Convergence: 12 k-points, with the screening and the empty bands cut off at 100 eV, give an unconverged 5.42 eV. Extrapolating the mesh, from 8 and 12 points, changes that by 0.00 eV. Extrapolating the basis, by runs with harder PAW files and cutoffs of up to 260 eV on a coarser mesh, and by a remainder that is fitted to higher cutoffs in small cells, changes it by +0.15 eV. The numerical error is about ±0.06 eV, mostly from the basis.", "Spin–orbit coupling narrows r²SCAN's gap by 0.11 eV."], "on_the_method": {"caveats": ["The numerical error is about ±0.06 eV, mostly from the basis."], "uncertainty_of_the_calculation": {"band gap": "0.06 eV"}}}, "run_times": {"this_calculation": ["G₀W₀@PBE quasiparticle energies with their ground state, 3 runs (40 atoms): from 8.2 min (2 k-points, 2,523 bands, 165 eV screening cutoff) to 58 min (12 k-points, 1,253 bands, 100 eV screening cutoff) on 16 vCPUs, summing to 1.7 h.", "G₀W₀@PBE quasiparticle energies with their ground state, 2 runs (40 atoms, 2 k-points): 3.8 min (1,253 bands, 100 eV screening cutoff) and 15 min (1,365 bands, 105 eV screening cutoff) on 4 vCPUs (AMD EPYC).", "G₀W₀@PBE quasiparticle energies with their ground state (40 atoms, 2 k-points, 4,822 bands, 260 eV screening cutoff): 21 min on 60 vCPUs (AMD EPYC).", "r²SCAN single point with band energies (40 atoms, 20 k-points, bands at 6 k-points): 18 s on 16 vCPUs (Intel Xeon).", "r²SCAN single point with band energies (40 atoms, 20 k-points, bands at 2 k-points): 24 s on 4 vCPUs (Intel Xeon).", "r²SCAN+SOC single point with band energies (40 atoms, 20 k-points, with a search for the band edges over many further k-points): 52 s on 16 vCPUs (AMD EPYC).", "Together these used 50 vCPU-hours."]}}